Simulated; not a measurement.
{"material": "A free film of polar orthorhombic (Pca2₁) HfO2 with (111) faces, 5 layers of cations thick, at its crystal's own lattice, with 1 × (HCl taken up) on each face of the cell", "series": ["A free film of polar orthorhombic (Pca2₁) HfO2 with (111) faces, 5 layers of cations thick, at its crystal's own lattice, with both faces ended alike. What changes is the ending.", "A free film of HfO2 with faces that come from the fluorite cube's {111}, 5 layers of cations thick, at its crystal's own lattice, with 1 × (HCl taken up) on each face of the cell. What changes is the phase and its face.", "A free film of a compound in the phase polar orthorhombic (Pca2₁) with (111) faces, 5 layers of cations thick, at its crystal's own lattice, with 1 × (HCl taken up) on each face of the cell. What changes is the compound.", "A free film of polar orthorhombic (Pca2₁) HfO2 with (111) faces, 5 layers of cations thick, at its crystal's own lattice, with n × (HCl taken up) on each face of the cell. What changes is the number n."], "method": "Plane-wave PAW DFT in VASP 6.6.1, with static nuclei and a 600 eV cutoff, on a neutral periodic film of Hf20O40Cl2H2 with 14 Å of vacuum and a dipole correction. It was cut from the crystal's r²SCAN+rVV10 structure (indexed on a cell of 5.225, 5.015 and 5.038 Å at 90.0°, 90.0° and 90.0°), with a face of 7.108 × 7.242 Å at 60.8°. Energies are on a 1×2 k-mesh that is shifted off Γ. Levels are on a 2×2 one with Γ, which can miss a band's edge, and so are HSE06's energies, as differences from r²SCAN+rVV10's. One-shot HSE06 is HSE06's energy and levels on r²SCAN+rVV10's orbitals, without self-consistency. There is no vibrational energy, substrate or electrode. The learned potential PET-MAD, with an electrostatic term of ours, relaxed 846 arrangements of a face on 1 cut of the crystal, with the inside held, and then 47 whole films. It also relaxed 2 starts made from the forms that like films take at another thickness or strain, in a smaller cell or in a like compound. With steps from PET-MAD, r²SCAN+rVV10 relaxed 4 structures, and this is the lowest that keeps the phase. The others ended +0.00, +0.03 and +0.20 eV from it. No larger cell was searched, and no other phase unless this film or a like one fell into it. Every atom was free, with no symmetry. The other functionals' values are single points on that structure and on its crystal's. By our own marks, a film keeps its phase if at most a twentieth of its middle layers' bonds break, as few are new, and as vectors they lie within 0.35 Å of the crystal's on average. A bond that moves by over 1.2 Å counts as broken.", "known_errors": ["We have no measured energy for this sort of ending.", "The crystals' ionisation energies in HSE06, one-shot or self-consistent, against 9 from photoemission on oxides and GaN: 7% off on average (our mark is 10%), and 3 are too large in size; the changes between them are 71% off (mark 50%), and 24 of 27 go the right way. This missed our marks.", "A search with twice the effort, from another seed, found a lower form, by over 0.02 J/m², in 3 of 34 films with an ending or moved ions that keep their phase. The largest gain was 0.09 J/m², or 8% of their mean surface energy.", "The records give the forms so found, but a film with no such start may have missed as much.", "With hydrogen on the faces, the levels depend on which of several nearly tied arrangements is lowest. In 33 of our first 94 watered films with several forms, those within 0.1 eV of each other differed by over 0.5 eV in the vacuum's step, and by up to 1.9 eV, or 30% of an ionisation energy.", "In PBEsol, Quantum ESPRESSO's energies for each area differ from VASP's by 1.1% on average, in 82 of our bare films.", "On average over the 348 of our bare HfO2 films that had both, one-shot HSE06 differs from self-consistent HSE06 by 0.3% in the energy for each area, +0.05 eV (+0.6%) in the ionisation energy and +0.13 eV (+2.5%) in the gap.", "Another code, our DFT code, with its own PAW files, puts the polar, antipolar and tetragonal crystals' r²SCAN+rVV10 energies over the monoclinic's within 2.1 meV per cation of VASP's, and within 3.5%."], "doubts": ["Some of these results are doubtful; see the notes after them."], "thickness_at_the_crystal's_density_nm": 1.47, "r²SCAN+rVV10_phase": "Of the 53 bonds that its middle has as cut, it has broken 0, and it has made 0 new. As vectors they lie 0.12 Å from the crystal's. The coordination there is 6.6. So it keeps its phase.", "energies": {"about": "The film's energy over that of its crystal and the gases, for the area of its two faces, so it's their mean. The cell takes up 2 HCl, as free molecules at 0 K.", "excess_energy_J_per_m2": {"r²SCAN+rVV10": 1.038, "r²SCAN": 0.84, "PBEsol": 0.787, "LDA": 0.909, "one-shot HSE06": 0.739, "spread_as_percent_of_the_main_value": 29}, "the_compound's_usual_phase": "monoclinic (P2₁/c)", "the_film's_energy_over_that_phase's_crystal_and_the_gases_meV_per_cation": {"r²SCAN+rVV10": 335.9, "r²SCAN": 297.2, "PBEsol": 280.7, "LDA": 303.3, "one-shot HSE06": 278.9}, "its_own_crystal's_part_of_that_meV_per_cation": {"r²SCAN+rVV10": 44.8, "r²SCAN": 61.7, "PBEsol": 60.0, "LDA": 48.6, "one-shot HSE06": 71.9}, "coverage": "2.23 × (HCl taken up) per nm²", "energy_of_the_change_from_the_bare_film_eV": {"for": "each (HCl taken up)", "r²SCAN+rVV10": -2.032, "r²SCAN": -1.855, "PBEsol": -1.779, "LDA": -2.131, "one-shot HSE06": -1.733, "methods_agree_on_the_sign": "yes"}}, "r²SCAN+rVV10_stress": {"about": "The film's stress beyond its crystal's, as the mean of its two faces. It's positive where a face would shrink, and x is along the cell's first axis.", "excess_stress_N_per_m": {"xx": 1.67, "yy": 1.95, "xy": -0.12}}, "r²SCAN+rVV10_polarisation": {"the_crystal's_bound_charge_by_formal_charges": "0.91 e on each face of the cell (33 μC/cm²), positive on the bottom", "cations'_mean_shift_against_the_anions_along_x_y_and_the_normal_A": {"in_the_crystal": [0.204, -0.114, -0.168], "in_the_film's_middle": [0.193, -0.095, -0.06]}, "about_that_shift": "The film's is the crystal's, plus the mean change in each middle cation's offset from the centre of the 8 anions that are its nearest in the unstrained crystal. ", "that_shift_in_the_middle_along_the_crystal's_as_percent_of_it": 73}, "levels_eV": {"the_top's_vacuum_over_the_bottom's": {"r²SCAN+rVV10": 2.35, "r²SCAN": 2.36, "PBEsol": 2.13, "LDA": 2.11}, "about_the_edges": "Against the vacuum beside each face. The film's own edges are its last filled and first empty levels, wherever in the film they lie. The crystal's edges are those of the bulk, placed by the mean potential at the middle layers' cations, so they leave out surface states and confinement.", "the_film's_own_edges": {"r²SCAN+rVV10": {"top": {"ionisation_energy": 7.81, "electron_affinity": 5.21}, "bottom": {"ionisation_energy": 5.47, "electron_affinity": 2.86}, "gap": 2.61}, "one-shot HSE06": {"top": {"ionisation_energy": 8.51, "electron_affinity": 4.71}, "bottom": {"ionisation_energy": 6.16, "electron_affinity": 2.37}, "gap": 3.79}}, "the_crystal's_edges": {"r²SCAN+rVV10": {"top": {"ionisation_energy": 9.22, "electron_affinity": 4.24}, "bottom": {"ionisation_energy": 6.87, "electron_affinity": 1.89}, "gap": 4.98}, "one-shot HSE06": {"top": {"ionisation_energy": 9.97, "electron_affinity": 3.74}, "bottom": {"ionisation_energy": 7.62, "electron_affinity": 1.39}, "gap": 6.23}}, "change_in_the_crystal's_ionisation_energy_from_the_bare_film_as_the_faces'_mean": {"r²SCAN+rVV10": 0.64, "one-shot HSE06": 0.65, "methods_agree_on_the_sign": "yes"}}, "r²SCAN+rVV10_structure": {"about": "Coordinations are Hoppe's effective ones, with their weighted bond lengths. An anion's charge is Bader's, with its hydrogens'. A face's anions are those down to 1.2 Å under its outer layer of cations.", "space_group_within_0.05_A": "P1", "its_cut_leaves_two_like_faces": false, "the_crystal": {"coordination": 6.8, "bond_A": 2.131, "bader_charge_e": 2.67, "anions": ["4 O on 3 cations at 2.10 Å, -1.32 e", "4 O on 4 cations at 2.17 Å, -1.34 e"]}, "layers_of_cations_from_the_top": {"coordination": [6.0, 6.5, 6.6, 6.6, 6.0], "bond_A": [2.13, 2.12, 2.121, 2.123, 2.134], "bader_charge_e": [2.65, 2.67, 2.66, 2.67, 2.65]}, "spacings_between_them_A": [2.951, 2.97, 2.96, 2.958], "their_changes_from_the_crystal's_percent": [0.4, 1.1, 0.7, 0.7], "each_face's_anions_and_any_foreign_ones_inside": {"top": ["1 Cl on 1 cation at 2.45 Å, -0.67 e", "1 O on 2 cations at 1.98 Å, -1.26 e", "4 O on 3 cations at 2.11 Å, -1.31 e", "2 O on 4 cations at 2.18 Å, -1.32 e", "1 OH on 2 cations at 2.14 Å, -0.68 e"], "bottom": ["1 Cl on 1 cation at 2.52 Å, -0.70 e", "5 O on 3 cations at 2.14 Å, -1.32 e", "2 O on 4 cations at 2.17 Å, -1.34 e", "1 OH on 2 cations at 2.17 Å, -0.72 e"]}, "cell_A": [[7.108, 0.0, 0.0], [3.538, 6.319, 0.0], [0.0, 0.0, 30.6]], "fractional_positions": {"Cl": "0.4471 0.4840 0.7714; 0.5189 0.7079 0.2286", "H": "0.2994 0.3125 0.7503; 0.2292 0.9612 0.2441", "O": "0.2436 0.2536 0.7281; 0.7388 0.9439 0.7167; 0.3008 0.8604 0.7081; 0.8091 0.3108 0.7068; 0.1375 0.6331 0.6895; 0.6649 0.6697 0.6694; 0.5127 0.2619 0.6578; 0.1335 0.1802 0.6554; 0.9307 0.9503 0.6300; 0.4006 0.6314 0.6195; 0.9798 0.5394 0.6153; 0.4730 0.9858 0.6138; 0.8043 0.3285 0.5912; 0.3282 0.3513 0.5710; 0.7852 0.8673 0.5619; 0.1814 0.9429 0.5589; 0.5873 0.6348 0.5325; 0.0573 0.3257 0.5219; 0.6428 0.2255 0.5178; 0.1300 0.6736 0.5172; 0.4612 0.0174 0.4954; 0.9895 0.0363 0.4747; 0.4431 0.5490 0.4636; 0.8345 0.6363 0.4624; 0.2467 0.3200 0.4357; 0.7175 0.0108 0.4259; 0.3061 0.9084 0.4219; 0.7889 0.3613 0.4202; 0.1223 0.7028 0.3981; 0.6479 0.7233 0.3765; 0.1039 0.2347 0.3685; 0.4988 0.3163 0.3646; 0.9088 0.0107 0.3400; 0.3697 0.7058 0.3285; 0.9636 0.5897 0.3266; 0.4425 0.0446 0.3232; 0.7762 0.3900 0.2976; 0.2957 0.4049 0.2794; 0.7725 0.9113 0.2736; 0.1151 0.0270 0.2663", "Hf": "0.9771 0.9856 0.6938; 0.4717 0.5335 0.6929; 0.4679 0.0094 0.6862; 0.9860 0.4599 0.6860; 0.6541 0.6688 0.5976; 0.6420 0.1657 0.5974; 0.1416 0.2094 0.5900; 0.1275 0.7017 0.5884; 0.3201 0.3549 0.5001; 0.3093 0.8436 0.4977; 0.7982 0.9003 0.4960; 0.7852 0.3891 0.4912; 0.9797 0.0401 0.4045; 0.9655 0.5344 0.4021; 0.4590 0.5848 0.3969; 0.4481 0.0727 0.3947; 0.6407 0.7257 0.3050; 0.1179 0.2699 0.3040; 0.6194 0.2120 0.3033; 0.0945 0.7626 0.2991"}}, "notes_on_the_results": {"doubts": ["By formal charges, the crystal's polarisation and any moved ions leave over 11 μC/cm² on each face. So its energy and stress include those of the field and the changed polarisation throughout it, and aren't its faces' own."]}, "run_times": ["a crystal's r²SCAN+rVV10 relaxation in VASP, with steps from PET-MAD (12 atoms): 430 s on 8 vCPUs (AMD EPYC).", "a search of the faces with the learned potential PET-MAD, 5 runs (60 to 64 atoms): 342 to 546 s each on 16 vCPUs (AMD EPYC, Intel Xeon).", "a film's r²SCAN+rVV10 relaxation in VASP, with steps from PET-MAD, 7 runs (60 to 64 atoms): 754 to 1,730 s each on 16 vCPUs (AMD EPYC, Intel Xeon).", "relaxations with the learned potential PET-MAD, 3 runs (60 to 64 atoms): 37 to 101 s each on 8 vCPUs (AMD EPYC, Intel Xeon).", "a film's single points in VASP, in r²SCAN+rVV10, r²SCAN, PBEsol and the LDA, with Bader's charges by critic2, 2 runs (60 to 64 atoms): 958 to 1,408 s each on 16 vCPUs (AMD EPYC, Intel Xeon).", "a film's one-shot HSE06 single point in VASP, after one in r²SCAN+rVV10, 2 runs (60 to 64 atoms): 1,053 to 1,856 s each on 16 vCPUs (AMD EPYC, Intel Xeon).", "a crystal's single points in VASP, in r²SCAN+rVV10, r²SCAN, PBEsol and the LDA, with Bader's charges by critic2, 2 runs (12 atoms): 207 to 257 s each on 8 vCPUs (AMD EPYC).", "a crystal's one-shot HSE06 single point in VASP, after one in r²SCAN+rVV10, 3 runs (12 atoms): 124 to 188 s each on 8 vCPUs (AMD EPYC).", "a crystal's r²SCAN+rVV10 relaxation in VASP, with steps from PET-MAD (12 atoms): 473 s on 16 vCPUs (AMD EPYC).", "a crystal's single points in VASP, in r²SCAN+rVV10, r²SCAN, PBEsol and the LDA, with Bader's charges by critic2 (12 atoms): 176 s on 16 vCPUs (AMD EPYC).", "a molecule's r²SCAN+rVV10 relaxation in VASP, and its single points in the other functionals (2 atoms): 239 s on 16 vCPUs (AMD EPYC)."]}